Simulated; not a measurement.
{"formula": "K3Co2F7", "space_group": "C2", "property": "dielectric response", "method": {"name": "r²SCAN+U (U = 2.3 eV on Co) finite displacements for the vibrations and the Born charges, by forces and Berry phases, and HSE06 perturbation theory for the electronic permittivity, at 0 K, in its magnetic order and averaged over that order's domains", "program": "dft", "known_error": "In our tests of this method on magnetic insulators in which HSE06 gave a value, most of them with a U, the electronic permittivity was typically 5% from the measured one (12 crystals, whose mean errors reached 10%), and the static one typically 7% (15, many measured at room temperature, whose mean errors reached 21%)."}, "notes": ["Perturbation theory here doesn't take r²SCAN with spin, so the electronic permittivity is HSE06's, on the same structure.", "The indices and the reflectance, at normal incidence, hold well below the gap and above the vibrations, and the polarisability is by Clausius and Mossotti's relation. A single permittivity is a mean over directions, and the single index and the reflectance follow from the mean electronic permittivity. The principal indices are listed lowest first, and the birefringence is their spread.", "Tensors have x along a and y in the plane of a and b, and a Born tensor is that of the atom at its site's listed position, with a row for each direction of the field. An element's sites are numbered in the structure's order.", "The listed frequencies are harmonic, at Γ and transverse, with each degenerate set given once. Stability away from Γ wasn't calculated.", "The static permittivity is for a cell that keeps its shape, so it leaves out any part from a piezoelectric strain.", "The remaining notes are on the crystal's structure and ground state.", "In our tests on five chlorides and bromides, the gap in r²SCAN with a U was up to 1.5 eV too narrow. We have tested no fluoride, whose gap may be several eV too narrow.", "r²SCAN+U can choose the wrong magnetic order, or give one to a crystal that really has none.", "With a U, an order of the d orbitals can distort a crystal far more than it really does."], "structure": {"cell": {"a": 21.519, "b": 4.065, "c": 4.065, "beta": 100.87}, "sites": [["K", "2a", 0, 0, 0], ["K", "4c", 0.1844, 0.0068, 0.1819], ["Co", "4c", 0.0967, 0.5039, 0.5972], ["F", "2b", 0, 0.5075, 0.5], ["F", "4c", 0.0951, 0.0037, 0.5958], ["F", "4c", 0.0951, 0.5034, 0.096], ["F", "4c", 0.1923, 0.5004, 0.6957]], "relaxed_in": "r²SCAN+U (U = 2.3 eV on Co)", "starting_structure": "a calculated one from the Materials Project"}, "values": {"static_permittivity": 6.75, "electronic_permittivity": 2.14, "ionic_permittivity": 4.6, "refractive_index": 1.46, "principal_refractive_indices": [1.459, 1.466, 1.467], "birefringence": 0.008, "reflectance_below_the_gap": 0.035, "electronic_polarisability_Å3_per_formula_unit": 11.5, "static_permittivity_tensor": [[5.61, 0, -0.48], [0, 7.37, 0], [-0.48, 0, 7.26]], "electronic_permittivity_tensor": [[2.13, 0, 0], [0, 2.15, 0], [0, 0, 2.15]], "born_charges_e": [{"site": "K1", "mean": 1.17, "tensor": [[1.12, 0, -0.01], [0, 1.2, 0], [-0.01, 0, 1.2]]}, {"site": "K2", "mean": 1.18, "tensor": [[1.25, -0.01, 0.02], [0, 1.15, 0], [0.02, 0, 1.15]]}, {"site": "Co", "mean": 2.17, "tensor": [[2.11, 0.03, -0.05], [0.04, 2.21, -0.04], [-0.05, -0.04, 2.19]]}, {"site": "F1", "mean": -1.11, "tensor": [[-1.62, 0, -0.16], [0, -0.84, 0], [-0.14, 0, -0.87]]}, {"site": "F2", "mean": -1.13, "tensor": [[-0.8, -0.01, 0.04], [0, -1.76, 0], [0.04, 0.01, -0.83]]}, {"site": "F3", "mean": -1.13, "tensor": [[-0.82, -0.02, 0.19], [-0.03, -0.85, 0], [0.17, -0.01, -1.72]]}, {"site": "F4", "mean": -1.13, "tensor": [[-1.49, 0, -0.11], [-0.01, -0.94, 0.02], [-0.11, 0.02, -0.96]]}], "infrared_active_frequencies_cm-1": [66, 66, 101, 101, 122, 122, 124, 125, 145, 146, 147, 148, 155, 155, 162, 169, 169, 183, 187, 190, 209, 211, 223, 223, 251, 288, 378, 419, 442, 443, 448, 448, 456], "permittivity_that_each_adds": [0.01, 0.01, 0.04, 0.05, 0.24, 0.23, 0.79, 0.79, 0.0, 0.01, 0.0, 0.31, 0.0, 0.0, 0.27, 0.01, 0.01, 0.0, 0.0, 0.0, 0.17, 0.13, 0.31, 0.33, 0.23, 0.0, 0.23, 0.0, 0.07, 0.07, 0.11, 0.11, 0.05], "other_optical_frequencies_cm-1": [], "highest_polar_longitudinal_frequency_cm-1": 515}, "ground_state": {"method": "r²SCAN+U", "program": "dft", "energy_above_hull_meV_per_atom": 0, "magnetic_order": "antiferromagnetic"}, "notes_on_the_results": {"notes": ["Of the 4.60 that the ions add to the mean permittivity, 0.79 comes from the vibration at 125 cm⁻¹ (kinetic energy 59% K and 32% F) and 0.79 from that at 124 cm⁻¹ (59% K and 32% F). The lowest vibration that adds 0.1 or more is at 122 cm⁻¹ (65% K, 22% F and 13% Co), and adds 0.24. The polar vibrations' mean frequency, weighted by what each adds and taken over inverse squares, is 154 cm⁻¹.", "The lowest optical vibration's kinetic energy is 35% F, 33% K and 32% Co, and the highest one's 90% F.", "For comparison, the crystal was relaxed again and calculated wholly in PBEsol, with a U of 3.32 eV on Co. Its volume there is 0.5% smaller, and its space group is Fmm2. Its gap on the k-mesh is then 3.28 eV. That gives a mean electronic permittivity of 2.39 and a static one of 7.94, with the lowest vibration at 63 cm⁻¹. That relaxation, and any run in PBEsol with phonons or Berry phases, count in this record's times, but not in its values.", "The remaining notes are on the crystal's structure and ground state.", "The crystal's structure is within 0.1 Å of space group I4/mmm.", "The crystal's relaxation began in space group I4/mmm with 12 atoms in the primitive cell, and didn't keep that symmetry."]}, "run_times": {"this_property": ["r²SCAN+U finite-difference Γ-point phonons with their ground state (24 atoms, 32 k-points, spin-polarised): 3.6 h on 16 vCPUs (AMD EPYC).", "r²SCAN+U single point with Berry-phase polarisation, 73 runs (24 atoms, 48 k-points, spin-polarised): 20 to 50 s each on 16 vCPUs, summing to 41 min.", "HSE06 single point (24 atoms, 9 k-points, spin-polarised): 6.2 min on 16 vCPUs (AMD EPYC).", "HSE06 DFPT permittivity and Born charges with their ground state (24 atoms, 9 k-points, further k-points of its own for the field's response, spin-polarised): 3.0 min on 32 vCPUs (AMD EPYC).", "PBEsol+U single point, 2 runs (24 atoms, 32 k-points, spin-polarised): 19 s each on 16 vCPUs (AMD EPYC).", "PBEsol+U single point, 2 runs (24 atoms, 20 k-points, spin-polarised, light settings): 16 to 21 s each on 4 vCPUs (AMD EPYC).", "PBEsol+U search for the lowest filling of the orbitals, 2 runs (24 atoms, spin-polarised, light settings): 26 s (15 k-points) and 2.6 min (9 k-points) on 4 vCPUs (AMD EPYC).", "PBEsol+U relaxation, 2 runs (24 atoms, spin-polarised): 32 s (32 k-points, 6 steps) and 33 s (160 k-points, 2 steps) on 16 vCPUs (AMD EPYC).", "PBEsol+U single point with band energies, 2 runs (24 atoms, 160 k-points, spin-polarised): 26 s (bands at 13 k-points) and 46 s (bands at 74 k-points) on 16 vCPUs (AMD EPYC).", "PBEsol+U DFPT Γ-point phonons, permittivity and Born charges with their ground state (24 atoms, 36 k-points, spin-polarised): 48 min on 16 vCPUs (AMD EPYC).", "Together these used 85 vCPU-hours."]}}